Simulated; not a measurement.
{"formula": "KAgYCl5", "space_group": "C2/c", "property": "spin–orbit splittings at the band edges", "method": {"name": "r²SCAN with spin–orbit coupling", "program": "dft", "known_error": "In our tests on 11 semiconductors with no atom heavier than tellurium, r²SCAN's split-off energies were typically 5% under the measured ones (in Carrier and Wei, arXiv:cond-mat/0403409), while its gaps are usually too narrow, and its spin splittings have had only one test against measurement (Sakano et al., arXiv:1205.3005)."}, "notes": ["The bands, and so the gap, were made self-consistent with spin–orbit coupling, with no atom moved.", "The crystal has an inversion, which with time reversal keeps every level twofold, so no band's spins are split.", "The remaining notes are on the crystal's structure and ground state.", "r²SCAN+rVV10 puts Cu's and Ag's filled d levels too high, so such a compound's gap is typically 1 to 2 eV too narrow, and can close."], "structure": {"cell": {"a": 8.294, "b": 12.007, "c": 9.566, "beta": 106.78}, "sites": [["K", "4e", 0, 0.3649, 0.25], ["Ag", "4e", 0, 0.6675, 0.25], ["Y", "4a", 0, 0, 0], ["Cl", "4e", 0, 0.0964, 0.25], ["Cl", "8f", 0.1291, 0.1887, 0.614], ["Cl", "8f", 0.1882, 0.4337, 0.9722]], "relaxed_in": "r²SCAN+rVV10", "starting_structure": "a calculated one from the Alexandria database"}, "values": {"r²SCAN_gap_without_the_coupling_eV": 3.99, "r²SCAN_gap_with_the_coupling_eV": 3.96, "valence_top_at": "Γ", "conduction_bottom_at": "Γ", "valence_spin_splitting_meV": 0, "valence_spin_splitting_coefficient_α_eV_Å": 0, "conduction_spin_splitting_meV": 0, "conduction_spin_splitting_coefficient_α_eV_Å": 0}, "ground_state": {"method": "r²SCAN+rVV10", "program": "dft", "energy_above_hull_meV_per_atom": 57, "magnetic_order": "none"}, "notes_on_the_results": {"notes": ["Without the coupling, neither edge is a threefold level that lies clear of the other bands, so no split-off energy is given."]}, "run_times": {"this_property": ["r²SCAN single point (16 atoms, 24 k-points): 17 s on 4 vCPUs (Intel Xeon).", "r²SCAN single point (16 atoms, 100 k-points): 16 s on 16 vCPUs (Intel Xeon).", "r²SCAN single point with band energies (16 atoms, 24 k-points, bands at 55 k-points): 13 s on 16 vCPUs (Intel Xeon).", "r²SCAN single point with band energies (16 atoms, 24 k-points, bands at 5 k-points): 16 s on 4 vCPUs (Intel Xeon).", "r²SCAN+SOC single point with band energies (16 atoms, 24 k-points, with a search for the band edges over many further k-points): 36 s on 16 vCPUs (Intel Xeon).", "Together these used 20 vCPU-minutes."]}}